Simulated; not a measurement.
{"formula": "Pt4Cu4Au5", "space_group": "I4/m", "property": "plasma frequency and Fermi velocity", "method": {"name": "r²SCAN", "program": "The DFT code and BoltzTraP2 26.3.1", "known_error": "In our tests on 28 metals, its plasma frequencies missed the measured ones by 13% in the median and were mostly too high, most of all in the magnets Fe and FeSn, at 1.7 and 2.6 times the measured."}, "notes": ["BoltzTraP2 interpolated the bands from 9284 irreducible k-points. The sums over the Fermi surface are at 300 K, without spin–orbit coupling. The plasma frequency is Drude's, unscreened. All electrons are taken to have one mean free path λ, which isn't calculated. Correlations that make electrons heavier are left out."], "structure": {"cell": {"a": 9.918, "c": 3.976}, "sites": [["Pt", "8h", 0.0806, 0.384, 0], ["Cu", "8h", 0.1524, 0.766, 0], ["Au", "2a", 0, 0, 0], ["Au", "8h", 0.3047, 0.5498, 0]], "relaxed_in": "r²SCAN", "starting_structure": "a calculated one from the Alexandria database"}, "values": {"plasma_frequency_eV": 4.49, "rms_fermi_velocity_1e5_m_per_s": 5.32, "resistivity_times_mean_free_path_1e-16_ohm_m2": 14.9, "lowest_plasma_frequency_eV": 4.49, "highest_plasma_frequency_eV": 4.5, "resistivity_times_mean_free_path_along_best_axis_1e-16_ohm_m2": 14.6, "resistivity_times_mean_free_path_along_worst_axis_1e-16_ohm_m2": 15.0}, "ground_state": {"method": "r²SCAN", "program": "dft", "energy_above_hull_meV_per_atom": 57, "magnetic_order": "none"}, "notes_on_the_results": {"notes": ["The plasma frequency is 4.49 eV in the ab plane and 4.50 along c, with a root mean square of 4.49. On their own k-mesh, these sums have 0.41 states per eV and atom at the Fermi level.", "The resistivity times λ is 15.0 × 10⁻¹⁶ Ω m² in the ab plane and 14.6 along c, with a harmonic mean of 14.9."]}, "run_times": {"this_property": ["r²SCAN single point with band energies, 28 runs (13 atoms, 320 k-points): from 13 s (bands at 56 k-points) to 73 s (bands at 714 k-points) on 16 vCPUs, summing to 20 min.", "BoltzTraP2, band interpolation and Boltzmann transport, 5 runs (13 atoms): from 12 s (8 bands, 56 irreducible k-points) to 94 s (10 bands, 3,082 irreducible k-points) on 4 vCPUs (AMD EPYC), summing to 2.6 min.", "BoltzTraP2, band interpolation and Boltzmann transport (13 atoms, 10 bands, 9,284 irreducible k-points): 4.6 min on 32 vCPUs (Intel Xeon).", "Together these used 7.9 vCPU-hours."]}}